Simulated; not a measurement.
{"property": "binding of a point defect to a dislocation", "host": "ZnO", "host_structure": "wurtzite", "dislocation": "threading edge (a-type) dislocation", "burgers_vector": "1/3⟨11-20⟩, 3.24 Å long", "line": "[0001]", "glide_plane": "{1-100}", "form": "8 ring (rings as seen along the line)", "defect": "Se in place of O", "series": ["Substitutes for O, and its vacancy, at the threading edge (a-type) dislocation (8 ring) in ZnO, by defect", "Se in place of O at the dislocations of ZnO, by dislocation"], "definition": "The defect's energy in the perfect crystal less that at its best place found at the core, each over the same cell without it, so that a positive value means attraction. The defect is defined by the atoms added and removed, and may take any shape. The main value has the Fermi level at the middle of each method's own gap, and on each side the charge that HSE06 makes stable there, among those found. The cores' own bands keep their filling.", "cell": "A periodic cell of 680 atoms, 10.4 Å long along the line, has two straight dislocations of opposite sign. Each lies 18 Å from the nearest other, and the cell was strained to cancel its mean stress, except along the line. One dislocation takes the defect.", "method": "Plane-wave PAW DFT in our DFT code, at 0 K, with no vibrations or spin–orbit coupling. Every run has a cutoff of 330 eV (the middle of its fade, and below the program's default for many elements) and Gaussian smearing of 0.01 eV. r²SCAN relaxed the structures, at its own lattice. The values in HSE06 and a dielectric-dependent r²SCAN hybrid (23.0% exact exchange, which is 1/ε∞ in r²SCAN) are single points on those. Each supercell's energy follows our DFT code's search for lower electronic states, magnetic ones included. The reference is a perfect supercell of 672 atoms with the same length along the line. Forces are under 0.02 eV/Å, at the k-point (¼, ¼, ¼). Charged cells have Kumagai and Oba's correction, with r²SCAN's static permittivity (a mean of 9.1), and the two cells are aligned by the potential at the atoms farthest from the cores. A charge counts only where our own test finds its carriers bound to the defect, and not spread through the cell or along a core. A carrier that only a hybrid's own relaxation would trap is missed.", "search": "At the core the learned potential PET-MAD made 62 relaxations, from unlike sites and from random leaps. At each charge of the main search another learned potential relaxed 42 starts. DFT relaxed 13 structures: the lowest of those and some sites picked for their strain or bonding, and at other charges its own lowest. The perfect crystal was searched likewise, with 7 in DFT.", "known_errors": "This kind of calculation missed its small check against measurements. In Si, r²SCAN binds neutral O 44% and neutral B 90% more strongly than measured, and neutral Au 53% more weakly, though measurements average over sites. A weaker check of sites, mostly against images of nitride alloys, passed with 9 of 10: in eight cases in GaN, AlN and diamond (four from one experiment) r²SCAN puts the solute on the observed side of the core, as its size alone would, and in GaN it picks the dislocation that gathers more Al, but not the one that gathers more Mg. Binding energies in other hosts, and the charge levels, are unchecked. In 15 repeats, a cell with 1.8 times the atoms changed r²SCAN's binding by 0.025 eV (3%) on average, and by up to 0.08 eV (20%) for a charged dopant in GaAs. In 5, a longer line changed it by 0.016 eV (1%) on average. In 29 random cases, two searches from different seeds, one twice as wide and neither with exchanges of atoms, gave main values within 0.05 eV in 25. For a vacancy and an interstitial in SiC they differed by 0.6 and 0.7 eV (19 and 66%). In 6 cases the energy at some charge differed by over 0.1 eV, so the other charges and the levels are less sure. On 67 bindings in 14 semiconductors, r²SCAN in VASP differed by 0.024 eV (2%) on average, and at most by 0.18 eV (43%), for Cu in InP. That leaves out five in which VASP ended in another spin state, and those in which it gave no value. In 58 tests of r²SCAN, PBEsol and RPBE on small cells, these settings gave forces within 0.5% of those at 600 eV with the default cores.", "charge": {"at_the_core": 0, "in_the_perfect_crystal": 0}, "binding_energy_eV": {"r²SCAN": 1.67, "HSE06": 1.81, "dielectric-dependent r²SCAN hybrid": 1.87}, "agreement": "All find attraction. They span 0.20 eV, or 11% of their mean size.", "by_charge": {"+2": {"r²SCAN at the core": "1 O at 1.86 Å, 0.0 μB", "r²SCAN in the perfect crystal": "1 O + 1 Zn at 1.93–2.40 Å, 0.0 μB, and metastable, as freeing carriers to a band gains 1.20 eV"}, "+1": {"r²SCAN at the core": "4 Zn + 1 O at 2.46–2.54 Å, 1.0 μB, and metastable, as freeing carriers to a band gains 0.30 eV", "r²SCAN in the perfect crystal": "leaves holes in a band"}, "0": {"r²SCAN at the core": "5 Zn at 2.44–2.54 Å, 0.0 μB", "r²SCAN in the perfect crystal": "4 Zn at 2.34–2.36 Å, 0.0 μB", "binding_eV": {"r²SCAN": 1.67, "HSE06": 1.81}}, "−2": {"r²SCAN at the core": "not calculated", "r²SCAN in the perfect crystal": "leaves electrons in a band"}}, "charge_levels": {"about": "Transitions between the charges that count, in eV above the perfect crystal's valence edge, so with no shallow, hydrogen-like ones. HSE06 has only the charges that r²SCAN makes stable, or nearly so, in or near its gap, at the core or in the crystal. The core's are given only within the window in which the clean core stays neutral, as judged by the clean array's bands and by opening or forming a bond to trap two carriers, with like trials of one.", "r²SCAN": {"crystal's_gap": 1.26, "in_the_perfect_crystal": "none found", "window": [0.18, 1.19], "at_the_core": "none found", "binding_eV_with_the_Fermi_level_at_the_window's_ends": [1.67, 1.67]}, "HSE06": {"crystal's_gap": 2.54, "in_the_perfect_crystal": {"+2/0": 0.26}, "window": [0.21, 2.45], "at_the_core": {"+2/0": 0.94}, "binding_eV_with_the_Fermi_level_at_the_window's_ends": [3.17, 1.81]}}, "by_place": {"about": "r²SCAN's binding at each unlike place that it relaxed, with the charge 0 there and in the perfect crystal. It leaves out 3 where the defect didn't hold that charge or the other dislocation changed, which may be lower.", "columns": ["x from the core's middle (Å)", "y", "the clean site's volume (% over the crystal's)", "nearest atoms", "binding (eV)"], "rows": [[1.4, 1.7, 8.7, "5 Zn at 2.44–2.54 Å", 1.67], [-0.2, 2.4, 1.8, "4 Zn + 1 O at 2.36–2.92 Å", 1.02], [13.5, 3.1, 0.0, "4 Zn at 2.34–2.36 Å", 0.08, "between the dislocations"]]}, "structures_in_r²SCAN": {"about": "Of the main states. Atoms are given in Å from the guest, with z along the line, and at the core y normal to {1-100}. The crystal's nearest neighbours are 1.97 Å apart. A Löwdin charge depends on its basis, and suits only a comparison of the two places.", "clean_core": {"period_ang": 5.21, "in_5.21_ang_of_line": {"rings_of_3_4_5_or_7_atoms": {}, "atoms_without_their_four_usual_neighbours": {"O bonded to 3 Zn": 1, "Zn bonded to 3 O": 1}}, "shortest_and_longest_bonds_ang": {"Zn–O": [1.86, 2.1]}, "least_and_greatest_bond_angle_deg": [86, 135]}, "at_the_core": {"ang_from_the_core's_middle": 2.2, "side": "away from the extra half-plane (stretched)", "clean_site's_Voronoi_volume_percent_over_the_crystal's": 8.7, "clean_site's_neighbours": {"Zn": 4}, "electron's_potential_energy_at_the_clean_site_over_the_far_atoms'_eV": -0.08, "nearest_atoms": "5 Zn at 2.44–2.54 Å", "ang_off_its_site": 0.19, "host_atoms_that_moved_over_0.3_bonds": 0, "Lowdin_charge_e": -1.06, "moment_added_to_the_cell_muB": 0.0, "atoms": ["Se 0.00 0.00 0.00", "Zn 0.00 -0.20 -2.43", "Zn -2.08 1.06 0.79", "Zn 2.08 1.08 0.79", "Zn 1.34 -2.00 0.72", "Zn -1.36 -2.01 0.72", "Zn -0.01 -0.24 3.17", "O -0.01 -3.20 -0.06", "O -1.82 0.94 -2.68", "O 1.82 0.95 -2.68", "O -1.79 2.87 0.04", "O 1.79 2.89 0.04", "O -1.85 0.94 2.74", "O 1.86 0.95 2.74", "O 1.31 -1.82 2.64", "O -1.35 -1.83 2.64", "O 1.31 -1.82 -2.72", "O -1.35 -1.83 -2.71"]}, "in_the_perfect_crystal": {"nearest_atoms": "4 Zn at 2.34–2.36 Å", "ang_off_its_site": 0.03, "host_atoms_that_moved_over_0.3_bonds": 0, "Lowdin_charge_e": -1.11, "moment_added_to_the_cell_muB": 0.0, "relaxation_volume_from_the_cell's_pressure_ang3": 15.1, "atoms": ["Se 0.00 0.00 0.00", "Zn 0.00 -2.21 0.78", "Zn -1.91 1.10 0.78", "Zn 1.91 1.10 0.78", "Zn 0.00 0.00 -2.36", "Zn 0.00 0.00 3.18", "O 0.00 -1.93 -2.71", "O 1.67 0.97 -2.71", "O -1.67 0.97 -2.71", "O -1.68 0.97 2.73", "O 1.68 0.97 2.73", "O 0.00 -1.94 2.73", "O 3.36 0.01 0.03", "O 1.67 -2.91 0.03", "O -3.36 0.01 0.03", "O -1.69 2.90 0.03", "O 1.69 2.90 0.03", "O -1.67 -2.91 0.03"]}}, "run_times": ["r²SCAN relaxation of the host alone in the dipole's cell, with a search for lower electronic states, in our DFT code (680 atoms): 58 s on one H100.", "a search of a defect's sites and shapes, with the learned potential PET-MAD, 2 runs (672 to 680 atoms): 226 to 319 s each on 16 vCPUs (AMD EPYC).", "r²SCAN relaxation of the defect in the dipole's cell, with a search for lower electronic states, in our DFT code, 13 runs (680 atoms): 42 to 200 s each on one H100.", "relaxations with a learned potential, and not DFT, 8 runs (672 to 680 atoms): 8 to 32 s each on one shared H100.", "r²SCAN relaxation of the host after the guest has left, in the dipole's cell, with a search for lower electronic states, in our DFT code, 3 runs (680 atoms): 46 to 56 s each on one H100.", "HSE06 single point of the defect in the dipole's cell, with a search for lower electronic states, in our DFT code, 2 runs (680 atoms): 141 to 145 s each on one H100.", "HSE06 single point of the host alone in the dipole's cell, with a search for lower electronic states, in our DFT code (680 atoms): 89 s on one H100.", "r²SCAN relaxation of carriers that the clean core traps, in the dipole's cell, with a search for lower electronic states, in our DFT code, 9 runs (680 atoms): 41 to 124 s each on one H100.", "dielectric-dependent r²SCAN hybrid single point of the defect in the dipole's cell, with a search for lower electronic states, in our DFT code (680 atoms): 132 s on one H100.", "dielectric-dependent r²SCAN hybrid single point of the host alone in the dipole's cell, with a search for lower electronic states, in our DFT code (680 atoms): 114 s on one H100.", "r²SCAN relaxation of the host alone in the perfect supercell, with a search for lower electronic states, in our DFT code (672 atoms): 620 s on 32 vCPUs (AMD EPYC).", "r²SCAN relaxation of the defect in the perfect supercell, with a search for lower electronic states, in our DFT code, 7 runs (672 atoms): 40 to 119 s each on one H100.", "HSE06 single point of the defect in the perfect supercell, with a search for lower electronic states, in our DFT code, 2 runs (672 atoms): 97 to 136 s each on one H100.", "HSE06 single point of the host alone in the perfect supercell, with a search for lower electronic states, in our DFT code (672 atoms): 86 s on one H200.", "dielectric-dependent r²SCAN hybrid single point of the defect in the perfect supercell, with a search for lower electronic states, in our DFT code (672 atoms): 131 s on one H100.", "dielectric-dependent r²SCAN hybrid single point of the host alone in the perfect supercell, with a search for lower electronic states, in our DFT code (672 atoms): 106 s on one H200."]}